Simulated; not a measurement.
{"formula": "Rb2KNaH4", "space_group": "Cmcm", "property": "electric field gradients and quadrupole couplings", "method": {"name": "r²SCAN", "program": "dft", "known_error": "In our tests on 74 crystals, 83 quadrupole couplings of various elements lay typically 10% from the measured ones, and within 25% four times in five, though small ones can be far off."}, "notes": ["The gradients are for atoms at rest. Vzz is the tensor's principal value of largest size. A coupling is the size of eQVzz/h, for the isotope's tabulated quadrupole moment Q (Stone, IAEA, INDC(NDS)-0833, 2021). A site's number counts its element's sites in the structure's order.", "Our tests had no ²H.", "The remaining notes are on the crystal's structure and ground state.", "The gap in r²SCAN is typically 20 to 30% too narrow, by our tests."], "structure": {"cell": {"a": 4.025, "b": 13.487, "c": 14.324}, "sites": [["Rb", "8f", 0, 0.3667, 0.0404], ["K", "4c", 0, 0.1206, 0.25], ["Na", "4c", 0, 0.8474, 0.25], ["H", "4a", 0, 0, 0], ["H", "4c", 0, 0.4376, 0.25], ["H", "8f", 0, 0.2656, 0.6368]], "relaxed_in": "r²SCAN", "starting_structure": "a calculated one from the Alexandria database"}, "values": {"sites": {"Rb": {"Vzz_1e21_V_per_m2": 1.78, "asymmetry": 0.33, "isotope": "87Rb", "quadrupole_coupling_size_MHz": 5.73, "highest_NQR_line_MHz": 2.92}, "K": {"Vzz_1e21_V_per_m2": -0.7, "asymmetry": 0.16, "isotope": "39K", "quadrupole_coupling_size_MHz": 1.02, "highest_NQR_line_MHz": 0.514}, "Na": {"Vzz_1e21_V_per_m2": -0.34, "asymmetry": 0.56, "Vzz_axis": "along b", "isotope": "23Na", "quadrupole_coupling_size_MHz": 0.856, "highest_NQR_line_MHz": 0.45}, "H1": {"Vzz_1e21_V_per_m2": -0.15, "asymmetry": 0.19, "isotope": "2H", "quadrupole_coupling_size_MHz": 0.01, "highest_NQR_line_MHz": 0.008}, "H2": {"Vzz_1e21_V_per_m2": 0.096, "asymmetry": 0.46, "isotope": "2H", "quadrupole_coupling_size_MHz": 0.0066, "highest_NQR_line_MHz": 0.0058}, "H3": {"Vzz_1e21_V_per_m2": 0.118, "asymmetry": 0.21, "isotope": "2H", "quadrupole_coupling_size_MHz": 0.0081, "highest_NQR_line_MHz": 0.0065}}}, "ground_state": {"method": "r²SCAN", "program": "dft", "energy_above_hull_meV_per_atom": 65, "magnetic_order": "none"}, "run_times": {"this_property": ["r²SCAN single point with electric field gradients (16 atoms, 96 k-points): 6 s on 4 vCPUs (AMD EPYC)."]}}